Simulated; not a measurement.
{"formula": "MgCdTe2", "space_group": "Pmc2_1", "property": "barrier to an ion's migration", "of": {"ion": "Mg", "charge": 2, "mechanism": "vacancy", "path": "the easiest"}, "method": {"name": "r²SCAN+rVV10 in a supercell, on paths from nudged elastic bands in the learned potential PET-MAD", "program": "The DFT code, with UPET 0.3.1 and ASE 3.30 for the paths", "known_error": "For doubly charged ions in crystals without moments we have compared only four barriers with measurements, which plain r²SCAN missed by 0.1 to 0.3 eV, three of them too low."}, "notes": ["The barrier is the least energy, above the lowest form of one isolated vacancy, at which the hops that were found join into an endless path. The energy to make the vacancy, its binding to other defects, and zero-point motion are left out.", "The supercell has 48 atoms and repeats every 10.9 Å, with the crystal's lattice held. The vacancy is made by removing Mg²⁺, against a uniform background charge, so no polaron goes with it.", "The potential's own figures and the size corrections come from structures that the learned potential PET-MAD relaxed and DFT didn't. The potential was trained on r²SCAN, and has no notion of charge.", "Each energy has its own size correction, for the strain between the defect and its periodic copies, which the potential finds in a cell of 288 atoms.", "The search follows a limited number of forms and hops, and can miss a lower path.", "Fixed settings of the search for hops, unless a run says otherwise: BFGS relaxes the defect's forms to 0.015 eV/Å or for 150 steps, whichever comes first. Each hop is first relaxed halfway along, in up to 5 of the roomiest ways past the atoms in between. Only hops that may bear on a barrier, and a few more, get a band, by one of those ways. Another way gets one only if its middle lies below that band's top, so a lower way can be missed. A band starts with 5 to 9 images between its ends, and has springs of 1 eV/Å² and the improved tangent. FIRE moves it to 0.3 eV/Å or for 25 steps, and then, with its top image climbing and looser limits for the others, to 0.04 eV/Å or for 80 steps. A band that passes a resting place is split there. A top image that hasn't settled is then moved on its own, by BFGS. A hop is given up if its ends relax to other places, if over 0.12 eV/Å is left on its top image, or if an atom jumps over 2.2 Å between images. In a larger cell BFGS relaxes each form and saddle to 0.01 eV/Å or for 110 steps, with a saddle kept from moving along its unstable mode, or along its band if none is found. It counts as lost there if its fastest atom's distance to one of its 4 nearest neighbours changes by over 0.3 Å. Any band still running 120 minutes into the search is stopped, and so is any relaxation at 180 minutes.", "Fixed settings of the denser bands in PET-MAD: up to 12 hops that still have no saddle, and may decide the easiest path or the barrier that was asked for, get such bands from two starts, and keep the lower. Those have 7 to 35 images between their ends, whatever number the run has set, and springs of 5 eV/Å². FIRE moves them whole for up to 250 steps, and only then do their top images climb, by BFGS. They are given up 220 minutes into the search, and in this potential the search's other two limits on time are 180 minutes longer than usual.", "Fixed settings of DFT's correction of a hop: it takes up to 10 quasi-Newton steps, which start from the potential's force constants and move no atom over 0.2 Å. They end once the next is predicted to change the energy by under 0.02 eV, or 0.06 after the last that is allowed, and that change is added. A saddle whose first forces reach 0.15 eV/Å (rms) is also tested by a step off it, if any step is left.", "The values leave out spin–orbit coupling.", "The remaining notes are on the crystal's structure and ground state.", "The gap in r²SCAN+rVV10 is typically 20 to 30% too narrow, by our tests.", "With spin–orbit coupling a gap in r²SCAN+rVV10 is usually too narrow, so it needn't be nearer the real one than the gap without."], "values": {"barrier_eV": 0.85, "path_crosses_the_crystal": "along a", "hops_calculated_in_DFT": [{"between": "two Mg sites", "length_Å": 4.59, "direction": "along a", "saddle_above_the_lowest_form_eV": 0.85}], "neighbours_of_the_moving_ion": {"at_the_limiting_saddle": "5 Te at 2.69 to 3.11 Å and 2 Cd at 3.42 to 3.85 Å", "nearest_other_atom_there": "Te at 3.85 Å", "nearest_Te_there_had_they_not_moved": "2.53 to 3.33 Å", "nearest_Te_when_it_is_on_its_lattice_site": "4 at 2.78 Å"}, "size_correction_in_the_barrier_eV": -0.07, "by_the_learned_potential_alone": {"barrier_eV": 0.95, "energies_along_the_limiting_hop_without_size_correction_eV": [0.0, 0.17, 0.55, 0.84, 0.97, 1.02, 0.97, 0.83, 0.54, 0.18, 0.0], "limiting_hop_bows_by_Å": 1.0}}, "structure": {"cell": {"a": 4.588, "b": 7.908, "c": 7.498}, "sites": [["Mg", "2a", 0, 0.1665, 0], ["Cd", "2b", 0.5, 0.3332, 0.4986], ["Te", "2a", 0, 0.1639, 0.6283], ["Te", "2b", 0.5, 0.3293, 0.1211]], "relaxed_in": "r²SCAN+rVV10", "starting_structure": "a calculated one from the Alexandria database"}, "ground_state": {"method": "r²SCAN+rVV10", "program": "dft", "energy_above_hull_meV_per_atom": 4, "magnetic_order": "none"}, "notes_on_the_results": {"notes": ["For the vacancy, DFT's energy is that of a structure which the potential relaxed and DFT didn't, since DFT's forces on it were already small.", "On the potential's vacancy and saddle, r²SCAN+rVV10 found forces of 0.07 eV/Å (rms). Relaxing the saddle in r²SCAN+rVV10 moved atoms by up to 0.07 Å. That took 1 step for the saddle.", "Of 7 candidate hops, the potential has a finished band for each. With no correction for the cell's size, it has the limiting hop's top at 1.02 eV. The lowest hops that this calculation left to the potential are one of 4.58 Å in the bc plane, with its top at 1.28 eV; one of 6.48 Å, at 1.68 eV; one of 6.47 Å in the bc plane, at 2.05 eV.", "By the potential alone, on structures that it relaxed and with its size corrections, joining hops into one network in the ac plane takes 0.17 eV more than its own easiest path.", "Joining hops into one network in all three directions takes 1.98 eV without a size correction, by a calculation that rests partly on structures which only the potential relaxed. The 1.98 eV is by Mg's own sites alone, and a path by way of Cd's is probably lower.", "In the supercell the potential has 1.02 eV for the saddle that limits its own easiest path, and on the same structures, with no atom moved, a second potential, PET-OMat, has 0.86 eV."]}, "run_times": {"this_property": ["The learned potential PET-MAD, relaxations and nudged elastic bands for a vacancy's hops, then single points of the smaller cell in PET-OMat (47 atoms, at least 7 paths, minima and saddles relaxed again with 287 atoms): 6.7 min on 16 vCPUs (Intel Xeon).", "The learned potential PET-MAD, finite-difference Hessian to precondition DFT's steps, 2 runs (47 atoms): 37 to 38 s each on 4 vCPUs (AMD EPYC).", "r²SCAN+rVV10 single point, 2 runs (47 atoms, 1 k-point, charged cell): 36 to 51 s each on 4 vCPUs (AMD EPYC).", "r²SCAN+rVV10 single point (47 atoms, 1 k-point, charged cell): 35 s on 4 vCPUs (AMD EPYC).", "Together these used 2.0 vCPU-hours."]}}